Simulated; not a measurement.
{"formula": "Ag2GeTe2S", "space_group": "Cmc2_1", "property": "band gap", "method": {"name": "HSE06, without phonons or spin–orbit coupling, but for the values that name the coupling", "program": "dft", "known_error": "In our tests on 80 compounds of Cu or Ag, HSE06 missed the measured gap by 0.35 eV on average, and was usually too narrow."}, "notes": ["HSE06's band edges were sought on its k-mesh, at points where the ground state's bands lie at or near their edges, and where its own levels pointed to a narrower gap. So a place that symmetry doesn't fix is usually taken from those bands, and is only rough.", "The change that spin–orbit coupling makes to the gap is from HSE06 made self-consistent with it.", "Coordinates of k are in the reciprocal axes of the conventional cell."], "structure": {"cell": {"a": 13.102, "b": 7.352, "c": 6.824}, "sites": [["Ag", "8b", 0.1386, 0.1679, 0], ["Ge", "4a", 0, 0.355, 0.4977], ["Te", "8b", 0.1633, 0.1932, 0.3988], ["S", "4a", 0, 0.3616, 0.8517]], "relaxed_in": "r²SCAN+rVV10", "starting_structure": "a calculated one from the Alexandria database"}, "values": {"band_gap_eV": 0.68, "gap_type": "indirect", "valence_top_at": "near k = (1, 0.17, 0)", "conduction_bottom_at": "Γ", "least_direct_gap_eV": 0.91, "least_direct_gap_at": "Γ", "band_gap_with_spin_orbit_eV": 0.62, "least_direct_gap_with_spin_orbit_eV": 0.78}, "ground_state": {"method": "r²SCAN+rVV10", "program": "dft", "energy_above_hull_meV_per_atom": 59, "band_gap_eV": 0.24, "band_gap_with_spin_orbit_eV": 0.21, "magnetic_order": "none"}, "notes_on_the_results": {"notes": ["The coupling changes the ground state's gap, and its direct gaps on average, by so little that the bands are taken not to be inverted by it."]}, "run_times": {"this_property": ["HSE06 single point with band energies, 6 runs (12 atoms): from 44 s (3×3×3 k-mesh, bands at 5 k-points) to 2.0 min (36 k-points, bands at 7 k-points) on 16 vCPUs, summing to 6.1 min.", "HSE06 single point, 3 runs (12 atoms): from 47 s (3×3×3 k-mesh) to 75 s (48 k-points) on 16 vCPUs (AMD EPYC), summing to 3.1 min.", "HSE06+SOC single point with band energies, 4 runs (12 atoms, 36 k-points): from 2.2 min (bands at 3 k-points) to 7.9 min (bands at 14 k-points) on 32 vCPUs (AMD EPYC), summing to 24 min.", "Together these used 15 vCPU-hours."]}}